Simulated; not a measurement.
{"material": "amorphous Ta₀.₆Ti₀.₄O₂.₃ on 4H-SiC", "family": "amorphous insulators on GaN and silicon carbide", "design": {"channel": "4H-SiC", "host": "Ta", "guest": "Ti", "share": 0.4, "nitrogen": 0}, "what": "one cell of amorphous Ta₀.₆Ti₀.₄O₂.₃", "formula": "Ta18Ti12O69", "method": "Quenched from the melt with the learned potential PET-MAD, which also gave the vibrations, and relaxed with its cell in r²SCAN (our DFT code). The gap with vibrations is from one snapshot, so its difference from the gap at rest is noisy. A gap is at Γ. It passes over one filled level for every 20 anions, and up to as many empty ones that are spread over fewer than ten atoms. The optical permittivity is from r²SCAN in VASP.", "check_against_measurements": {"summary": "Barriers for holes were compared with 18 photoemission values from three groups, mostly of simple oxides on GaN. A change of insulator within one group's values was 0.63 eV off, against 1.03 eV for predicting no change, but among the metal oxides alone it was hardly better than predicting no change. Barriers for electrons failed the same check (1.6 eV off, no better than no change), and oxynitrides, the interface's own dipole and the other properties are unchecked.", "properties": {"barrier for holes": {"bar": "missed, with an error in a change of 0.63 eV, where 0.5 was allowed and predicting no change gives 1.03", "least_change_taken_as_resolved": "0.65 eV"}}, "failed": {"barrier for electrons": "an error in a change of 1.63 eV, against a bar of 0.50 and 1.60 for predicting no change"}}, "caveats": ["The hybrid's gaps of these glasses can miss those of real films by about 2 eV either way. Silica's is 9.9 eV against a measured 8.9 (Afanas'ev and Stesmans, 2000), and MgO's barriers on GaN are 2.3 eV for holes and 0.1 for electrons, against a measured 1.2 and 2.8 (Supardan and colleagues, 2019)."], "caution": "Some of these results are doubtful; see the notes after them.", "quench_ps": 14.1, "partly_crystallised": false, "density_g_cm3": 5.549, "optical_permittivity_zz": 4.115, "gap_ev": {"r2scan": 3.734, "hse06": 4.894, "dielectric_dependent_pbe0": 5.596, "dielectric_dependent_pbe0_with_vibrations": 5.306}, "cations": {"Ta": {"anions_around": 5.5, "median_bond_angstrom": 1.934}, "Ti": {"anions_around": 5.167, "median_bond_angstrom": 1.891}}, "largest_force_left_ev_angstrom": 0.044, "structure_from_learned_potential": {"lattice_angstrom": [[11.311, 0.0, 0.0], [0.0, 11.311, 0.0], [0.0, 0.0, 11.311]], "sites_fractional": [["O", 0.2455, 0.9203, 0.6556], ["Ta", 0.0123, 0.8957, 0.9193], ["Ta", 0.3107, 0.8495, 0.0346], ["O", 0.7871, 0.1884, 0.687], ["O", 0.4809, 0.877, 0.0798], ["O", 0.7085, 0.2055, 0.3331], ["O", 0.016, 0.3738, 0.2314], ["Ta", 0.7627, 0.2162, 0.5227], ["O", 0.607, 0.6504, 0.1519], ["O", 0.8164, 0.6221, 0.4423], ["Ti", 0.519, 0.7929, 0.4673], ["O", 0.1391, 0.3585, 0.9993], ["O", 0.6821, 0.3706, 0.1097], ["O", 0.336, 0.4183, 0.8225], ["O", 0.4866, 0.2317, 0.6455], ["Ta", 0.6872, 0.5268, 0.4768], ["O", 0.3194, 0.6235, 0.7626], ["O", 0.2577, 0.3149, 0.2385], ["Ti", 0.9204, 0.6531, 0.9264], ["O", 0.3535, 0.6713, 0.0106], ["O", 0.1472, 0.3239, 0.442], ["Ta", 0.3158, 0.3226, 0.3968], ["O", 0.3595, 0.0403, 0.2647], ["O", 0.8099, 0.0372, 0.2315], ["Ti", 0.4517, 0.0515, 0.1415], ["O", 0.9314, 0.2613, 0.8813], ["O", 0.3304, 0.168, 0.476], ["O", 0.3355, 0.02, 0.0336], ["Ti", 0.86, 0.9232, 0.14], ["O", 0.8358, 0.0616, 0.4602], ["Ta", 0.3936, 0.8646, 0.7227], ["O", 0.4562, 0.2271, 0.8836], ["O", 0.0529, 0.0629, 0.5577], ["O", 0.4624, 0.7582, 0.6197], ["O", 0.5571, 0.6064, 0.8514], ["O", 0.4214, 0.9414, 0.469], ["O", 0.0226, 0.1271, 0.3183], ["Ta", 0.4107, 0.5589, 0.9052], ["O", 0.6505, 0.8762, 0.4565], ["O", 0.3348, 0.4891, 0.4003], ["O", 0.6998, 0.5458, 0.6485], ["Ti", 0.8202, 0.1427, 0.8407], ["Ta", 0.0191, 0.4024, 0.8917], ["O", 0.5304, 0.2037, 0.1242], ["O", 0.013, 0.5403, 0.9957], ["Ti", 0.3702, 0.2704, 0.7469], ["Ta", 0.2176, 0.6098, 0.3827], ["O", 0.9741, 0.8695, 0.2472], ["Ti", 0.1529, 0.0466, 0.6826], ["O", 0.0538, 0.6597, 0.3618], ["O", 0.2448, 0.1709, 0.7301], ["Ta", 0.2402, 0.5013, 0.6797], ["O", 0.3022, 0.7419, 0.4145], ["O", 0.3199, 0.3793, 0.6032], ["Ti", 0.153, 0.4108, 0.1581], ["O", 0.9232, 0.8444, 0.4622], ["O", 0.7665, 0.5646, 0.9915], ["O", 0.2694, 0.8273, 0.1964], ["O", 0.3154, 0.8402, 0.8641], ["O", 0.8575, 0.6076, 0.2145], ["Ti", 0.0182, 0.2801, 0.3636], ["Ta", 0.9085, 0.7292, 0.3399], ["O", 0.1754, 0.5753, 0.5474], ["Ti", 0.6131, 0.3006, 0.2588], ["O", 0.7679, 0.713, 0.8287], ["Ta", 0.4622, 0.0952, 0.5459], ["O", 0.2, 0.5502, 0.219], ["Ti", 0.7072, 0.0093, 0.3597], ["Ta", 0.7144, 0.5349, 0.8111], ["O", 0.161, 0.9359, 0.3931], ["Ta", 0.5725, 0.2943, 0.9765], ["Ta", 0.5972, 0.8177, 0.1893], ["Ta", 0.0044, 0.9898, 0.4156], ["O", 0.4557, 0.0157, 0.6931], ["O", 0.6984, 0.1745, 0.9288], ["O", 0.5498, 0.8614, 0.8236], ["O", 0.4764, 0.4366, 0.0036], ["Ta", 0.6994, 0.856, 0.878], ["O", 0.4822, 0.7921, 0.303], ["O", 0.5878, 0.9915, 0.2407], ["Ti", 0.3045, 0.8992, 0.3369], ["O", 0.7031, 0.8788, 0.0438], ["O", 0.6753, 0.3575, 0.5215], ["O", 0.6776, 0.4578, 0.3101], ["O", 0.4794, 0.3023, 0.3461], ["Ta", 0.7258, 0.5361, 0.1506], ["O", 0.6193, 0.1018, 0.4922], ["O", 0.5641, 0.6269, 0.4556], ["O", 0.7974, 0.972, 0.8163], ["O", 0.9087, 0.7836, 0.0223], ["O", 0.0516, 0.0096, 0.8017], ["O", 0.1064, 0.4334, 0.7547], ["O", 0.1413, 0.8776, 0.0113], ["O", 0.8989, 0.2963, 0.4721], ["O", 0.8862, 0.5057, 0.8163], ["O", 0.7552, 0.8195, 0.2605], ["O", 0.0105, 0.7482, 0.8312], ["O", 0.9212, 0.0087, 0.0113], ["O", 0.6572, 0.3876, 0.8532]]}, "structure_after_r2scan": {"lattice_angstrom": [[11.554, -0.164, -0.223], [-0.164, 11.172, -0.168], [-0.223, -0.168, 11.451]], "sites_fractional": [["O", 0.2617, 0.9168, 0.6792], ["Ta", 0.0124, 0.9141, 0.9223], ["Ta", 0.307, 0.8414, 0.0332], ["O", 0.7761, 0.1866, 0.6729], ["O", 0.478, 0.8776, 0.0864], ["O", 0.7203, 0.2223, 0.3274], ["O", 0.0106, 0.3543, 0.2292], ["Ta", 0.7685, 0.2177, 0.5079], ["O", 0.6045, 0.6515, 0.1434], ["O", 0.812, 0.6195, 0.4496], ["Ti", 0.5157, 0.789, 0.4719], ["O", 0.1114, 0.37, 0.9999], ["O", 0.6821, 0.3692, 0.1064], ["O", 0.3268, 0.4133, 0.829], ["O", 0.4909, 0.2415, 0.6376], ["Ta", 0.6795, 0.5284, 0.4754], ["O", 0.3171, 0.6212, 0.7687], ["O", 0.259, 0.2982, 0.222], ["Ti", 0.911, 0.6682, 0.898], ["O", 0.3426, 0.6614, 0.0166], ["O", 0.1575, 0.3215, 0.4285], ["Ta", 0.3218, 0.3132, 0.3768], ["O", 0.3655, 0.0379, 0.2696], ["O", 0.8108, 0.0335, 0.2346], ["Ti", 0.4504, 0.048, 0.1464], ["O", 0.9117, 0.2749, 0.8746], ["O", 0.3397, 0.1697, 0.467], ["O", 0.3294, 0.0155, 0.0424], ["Ti", 0.8654, 0.9218, 0.1479], ["O", 0.8373, 0.0579, 0.4569], ["Ta", 0.4183, 0.8751, 0.7312], ["O", 0.4507, 0.2223, 0.8757], ["O", 0.0624, 0.0479, 0.5685], ["O", 0.4677, 0.7614, 0.6271], ["O", 0.548, 0.6096, 0.8567], ["O", 0.4189, 0.9384, 0.4709], ["O", 0.0232, 0.1172, 0.3289], ["Ta", 0.4058, 0.556, 0.9097], ["O", 0.6461, 0.8701, 0.4715], ["O", 0.3343, 0.4814, 0.3987], ["O", 0.6775, 0.5451, 0.6478], ["Ti", 0.8038, 0.1588, 0.827], ["Ta", 0.005, 0.4193, 0.8823], ["O", 0.5316, 0.1996, 0.117], ["O", 0.0133, 0.5701, 0.9681], ["Ti", 0.3758, 0.2748, 0.7369], ["Ta", 0.2139, 0.5964, 0.3883], ["O", 0.9677, 0.8546, 0.2578], ["Ti", 0.1641, 0.0377, 0.6941], ["O", 0.0493, 0.6452, 0.3724], ["O", 0.2545, 0.1699, 0.7172], ["Ta", 0.2358, 0.4969, 0.6857], ["O", 0.2985, 0.7341, 0.4088], ["O", 0.3221, 0.3837, 0.6113], ["Ti", 0.1432, 0.393, 0.1599], ["O", 0.9293, 0.8392, 0.4725], ["O", 0.7618, 0.5664, 0.9882], ["O", 0.2709, 0.8266, 0.1937], ["O", 0.3635, 0.8384, 0.876], ["O", 0.8501, 0.6124, 0.2164], ["Ti", 0.0201, 0.2741, 0.3669], ["Ta", 0.9109, 0.7176, 0.3508], ["O", 0.1792, 0.5681, 0.5499], ["Ti", 0.6174, 0.3046, 0.2541], ["O", 0.7536, 0.718, 0.8242], ["Ta", 0.4721, 0.1003, 0.5375], ["O", 0.1854, 0.5363, 0.2256], ["Ti", 0.7141, 0.9873, 0.362], ["Ta", 0.6953, 0.5387, 0.8089], ["O", 0.1637, 0.9308, 0.3919], ["Ta", 0.5663, 0.2901, 0.9726], ["Ta", 0.591, 0.8168, 0.1937], ["Ta", 0.0132, 0.9801, 0.4233], ["O", 0.4736, 0.0256, 0.6848], ["O", 0.686, 0.1755, 0.9182], ["O", 0.5797, 0.89, 0.8264], ["O", 0.4789, 0.435, 0.0028], ["Ta", 0.7194, 0.8673, 0.8953], ["O", 0.4814, 0.7905, 0.3048], ["O", 0.5904, 0.9927, 0.2501], ["Ti", 0.3053, 0.8961, 0.3375], ["O", 0.7014, 0.8854, 0.0587], ["O", 0.6839, 0.3596, 0.5117], ["O", 0.6702, 0.4668, 0.3039], ["O", 0.4818, 0.3009, 0.3339], ["Ta", 0.7206, 0.5388, 0.1413], ["O", 0.6221, 0.1039, 0.4782], ["O", 0.5558, 0.6238, 0.4541], ["O", 0.8278, 0.9869, 0.8467], ["O", 0.8875, 0.8013, 0.9984], ["O", 0.0704, 0.0272, 0.8188], ["O", 0.0969, 0.4339, 0.7534], ["O", 0.1467, 0.8535, 0.9859], ["O", 0.9108, 0.2952, 0.4782], ["O", 0.8682, 0.5131, 0.8066], ["O", 0.7441, 0.8244, 0.2804], ["O", 0.9916, 0.7731, 0.8145], ["O", 0.9628, 0.0068, 0.0529], ["O", 0.6424, 0.3888, 0.8505]]}, "notes_on_the_results": {"known_limit": "Against 12 measured cases on GaN and SiC, ten of this method's conduction edges were within about 0.8 eV, as often high as low. MgO's was about 3 eV too low, and that of an oxide of Al and Ti 1.5 eV too high. So a change in the barrier for electrons between insulators was no better than predicting none. "}, "run_times": ["r²SCAN and HSE06 on the channel's crystal in our DFT code (8 atoms): 8 s on 16 vCPUs (Intel Xeon).", "melt, quench and vibrations of the glass with PET-MAD, 6 runs (99 atoms): 1,526 to 2,087 s each on 4 vCPUs (AMD EPYC).", "r²SCAN relaxation of the glass in our DFT code, 6 runs (99 atoms): 142 to 1,364 s each on 16 vCPUs (AMD EPYC, Intel Xeon).", "levels of the glass in our DFT code, once with HSE06 and twice with dielectric-dependent PBE0, 6 runs (99 atoms): 264 to 452 s each on 16 vCPUs (AMD EPYC, Intel Xeon).", "melt and quench of the insulator on the channel with PET-MAD, 10 runs (279 atoms): 849 to 2,182 s each on 16 vCPUs (AMD EPYC, Intel Xeon).", "r²SCAN relaxation of the stack in our DFT code, 10 runs (375 atoms): 175 to 497 s each on 16 vCPUs (AMD EPYC, Intel Xeon)."]}